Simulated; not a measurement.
{"formula": "Sr2Ni12P7", "space_group": "P-6", "property": "optical response and colour of a metal", "method": {"name": "r²SCAN", "program": "dft", "known_error": "In our tests on 21 metals, its reflectance near 633 nm missed the measured one by 4 percentage points in the median, but by 19 to 28 in copper, TiN and AuAl₂, and in an earlier test by 38 in VN."}, "notes": ["The spectrum is that of independent particles, without local fields or spin–orbit coupling. The free electrons' damping isn't calculated, but taken as 0.1 eV. The transitions between bands are smeared by 0.1 eV, and their lifetimes, which would smooth peaks and dips, are left out.", "A reflectance is a flat surface's at normal incidence, and the colour is that of its mirror reflection in daylight. They and ε are means over polarisations. The film is free-standing and has that mean ε, and the sunlight is AM1.5G. The sphere is far smaller than the wavelength, and a value for a range is a mean over photon energy. The dip is the lowest clear local minimum from 390 to 750 nm, and its place is only rough.", "The lowest plasmon is taken as the first energy at which ε₁ rises through zero with an ε₂ under 2, or under 5 if that zero is sharp. The strongest peak of energy loss can lie far higher. Over 8 eV ε₁ often grazes zero, so the plasmon can be many eV wide, and another zero could have counted. Its energy hasn't been tested against measurement."], "values": {"unscreened_plasma_energy_of_free_electrons_eV": 2.5, "least_unscreened_plasma_energy_over_polarisations_eV": 1.63, "polarisation_of_plasmon_and_onset": "along c", "lowest_plasmon_eV": 18.54, "interband_onset_eV": null, "reflectance_percent": {"450 nm": 40, "550 nm": 51, "633 nm": 56, "650 nm": 56}, "permittivity_at_633_nm": {"ε1": -4.2, "ε2": 16}, "dip_in_reflectance": {"wavelength_nm": 400, "reflectance_percent": 34}, "interband_ε2": {"0.5 eV": 77, "0.75 eV": 46, "1 eV": 40, "1.25 eV": 29, "1.5 eV": 20, "2 eV": 15, "3 eV": 8.0, "5 eV": 6.6}, "plasmonic_quality_−ε1/ε2_at_633_nm": 0.27, "colour_CIELAB": {"L*": 76, "a*": 0, "b*": 12, "C*": 12}, "sunlight_absorbed_by_an_opaque_piece_percent": 43, "daylight_through_a_10_nm_film_percent": 34, "width_of_hyperbolic_range_eV": 0.0, "absorption_of_a_small_sphere_in_water_um2_per_um3": {"400 to 700 nm": 22, "700 to 1350 nm": 6.1}, "mean_interband_ε2_from_800_to_2500_nm": 39}, "structure": {"cell": {"a": 9.113, "c": 3.717}, "sites": [["Sr", "1a", 0, 0, 0], ["Sr", "1d", "1/3", "2/3", 0.5], ["Ni", "3j", 0.0962, 0.3909, 0], ["Ni", "3j", 0.3962, 0.2111, 0], ["Ni", "3k", 0.0437, 0.7574, 0.5], ["Ni", "3k", 0.5529, 0.1272, 0.5], ["P", "1e", "2/3", "1/3", 0], ["P", "3j", 0.0688, 0.6314, 0], ["P", "3k", 0.2724, 0.0367, 0.5]], "relaxed_in": "r²SCAN", "starting_structure": "a calculated one from the Alexandria database"}, "ground_state": {"method": "r²SCAN", "program": "dft", "energy_above_hull_meV_per_atom": 94, "magnetic_order": "none"}, "notes_on_the_results": {"notes": ["The free electrons' plasma energy is 2.50 eV (1.6 across c and 3.7 along c). The plasmon is given for light polarised along c, where the crystal conducts best. That polarisation's ε₁ first rises through zero at 1.76 eV, but with an ε₂ of 13 that is too damped to count as a plasmon. The lowest zero that is sharp, or has little loss, is the plasmon at 18.54 eV.", "For light polarised along c, the ε₂ of the transitions between bands is already over 1 at 0.3 eV, the lowest energy that is looked at, so no onset is given. A clear window, in which it stays under 1 just above the plasmon, is looked for only where the plasmon lies under 5 eV.", "At 633 nm, by axis, ε is −6.2 + 16i across c and −0.32 + 14i along c. Depending on the polarisation, it reflects 59% across c and 49% along c, a contrast of 10 points.", "The absorption of a small sphere of it in water has no strong, clear peak between 0.5 and 5 eV. The sphere's plasmon needs ε₁ near −3.5 and a small ε₂.", "From 0.66 eV to 1.04 eV, ε₁ is negative for one polarisation and positive for another, and that is the widest of several such stretches. But to count as hyperbolic it has to be larger in size than ε₂ in both, and no such range is 0.05 eV wide. Within that stretch it comes nearest at 0.84 eV, where ε is 7.5 + 46i across c and −29 + 44i along c."]}, "run_times": {"this_property": ["r²SCAN single point with independent-particle optics (21 atoms, 300 k-points, 293 bands, k·p interpolation between the k-points): 83 s on 16 vCPUs (Intel Xeon)."]}}